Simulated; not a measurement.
{"formula": "Mg2MnO3", "space_group": "Immm", "property": "magnetic ground state among collinear orders", "method": {"name": "r²SCAN+U (U = 1.7 eV on Mn)", "program": "dft", "known_error": "On oxides and halides with a U in our tests, it told rightly whether a magnet has a net moment or is an antiferromagnet in 158 of 184, missed measured ordered moments by 0.3 μB on average, and gave an order to 10 of 11 that really have none. Its competing phases and elements may have used any of our builds. Put on one zero, their energies agreed within 0.13 meV per atom in nine of ten, but about one magnetic run in fifty ended in another state."}, "notes": ["The moments are spins alone, and a site's is that within a sphere whose radius is about 0.4 of its atom's shortest bond.", "In our tests on oxides of divalent Mn or Ni, the gap in r²SCAN with a U was mostly too narrow, by up to 1.8 eV."], "caution": "Some of these results are doubtful; see the notes after them.", "values": {"magnetic_order": "antiferromagnetic", "kind_of_order_is_decided_in_this_method": true, "net_moment_μB_per_formula_unit": 0.0, "site_moments_μB": {"Mn": [4.18, -4.18]}, "list_of_orders": [{"order": "the ground state's order (spins opposed in all of the Mn–Mn pairs at 3.03 Å, all at 4.30 Å and 1/3 at 5.27 Å)", "energy_meV_per_magnetic_atom": -44}, {"order": "spins opposed in half of the Mn–Mn pairs at 3.03 Å, all at 4.30 Å and half at 5.27 Å", "energy_meV_per_magnetic_atom": -33}, {"order": "spins opposed in all of the Mn–Mn pairs at 3.03 Å, none at 4.30 Å and 2/3 at 5.27 Å", "energy_meV_per_magnetic_atom": -23}, {"order": "spins opposed in none of the Mn–Mn pairs at 3.03 Å, all at 4.30 Å and 2/3 at 5.27 Å", "energy_meV_per_magnetic_atom": -21}, {"order": "parallel spins", "energy_meV_per_magnetic_atom": 0}]}, "structure": {"cell": {"a": 3.022, "b": 4.298, "c": 9.141}, "sites": [["Mg", "4i", 0, 0, 0.3328], ["Mn", "2a", 0, 0, 0], ["O", "2d", 0.5, 0, 0.5], ["O", "4j", 0.5, 0, 0.1759]], "relaxed_in": "r²SCAN+U (U = 1.7 eV on Mn)", "starting_structure": "a calculated one from the Open Quantum Materials Database"}, "ground_state": {"method": "r²SCAN+U", "program": "dft", "energy_above_hull_meV_per_atom": 22}, "notes_on_the_results": {"notes": ["By their coarse meshes of k-points, the list's energies can be several meV off.", "Another structure of this formula, one from OQMD in space group P-3m1, lies 6 meV per atom below the crystal.", "Spins are opposed in all of the Mn–Mn pairs at 3.02 Å and in all at 4.30 Å. The spins form alternating (110) layers, 2.5 Å apart. The pairs that O bridges at over 140° are Mn–O–Mn at 4.30 Å (180°), all opposed.", "This is the lowest state found from seven collinear starts. The list's distances and energies, per Mn, are from rougher runs with fewer k-points, on the structure relaxed from parallel spins. With the two compared states relaxed and with the full k-points, this state lies 45 meV per Mn below parallel spins. The list leaves out further states, from −12.4 up."]}}